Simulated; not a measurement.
{"material": "amorphous SiO₂/largely crystalline HfO₂ with an oxide layer of 50% Be and 50% C, at 3.6×10¹⁴ cations/cm²", "family": "thinner and thicker dipole layers between amorphous silica and largely crystalline hafnia", "design": {"dopant": "Be", "codopant": "C", "share": 50, "cations": 4}, "added_cations_1e14_per_cm2": {"Be": 1.81, "C": 1.81}, "method": "Learned potentials made this structure. NEP89 quenched the two films, and PET-MAD relaxed them, and then, with every mass set to 25 u, melted the middle of the stack at 5000 K, held it at 3200 K for 4.5 ps, cooled it to 1400 K in 9 ps and then to 100 K, and relaxed it. r²SCAN at 500 eV (PAW, Γ point, dipole correction) then relaxed it for up to 12 steps, towards 0.12 eV/Å. Atoms tagged 0 stayed where the potentials put them, and those tagged 2 moved as one body. The undoped stacks' and crystalline oxides' values were calculated beforehand in the DFT code, with the same PAW files. A threshold shift is the vacuum step of a blank, which is the same stack with a layer of HfO₂, less this stack's. In trials with C alone, at eight cations a cell, no chain of bonds joined the silica to the hafnia in 12 of 16 cells. The shift of such a cell is that of two separate faces with the oxide between them, and not of a bonded gate stack. About half of the carbon was free CO₂. The blank's layer has as many cations as this one. What HSE06 adds to the blank is taken from a blank with eight. No cell was tested for whether bonds still join the silica to the hafnia.", "check_against_measurements": "At this dose the method failed its check. With La, Al and Y, mean shifts from the blank were 0.165 V off, where predicting no shift gives 0.166, though the three came out in the measured order. From the stack with no layer, which wasn't the check's zero, they were 0.05 V off. The measured values were interpolated or scaled from other doses, and the other elements and quantities are unchecked at this one. No measured shift was compared for Be. No measured shift was compared for C.", "limits": "There is no silicon channel, gate metal or fixed charge, and the layer was put at the interface by hand. The potentials have no explicit long-range electrostatics. PET-MAD's energies favour large dipoles more than r²SCAN's do, so it probably exaggerates differences between layers. The slab's free faces can set its gap. The melt's height is fixed by an assumed volume for each oxide, which the added thickness mostly repeats.", "note": "This is one small glass. Its step scatters from glass to glass by 0.6 to 1.2 V, depending on the layer, so only the mean of many is a prediction. A state's shares are as the DFT code divides it among the atoms, and another division would give other shares.", "zero_of_the_shifts": "The blank only adds HfO₂ to HfO₂, which should shift nothing, yet its vacuum step lies 0.21 ± 0.05 V from that of the stack with no layer, for an unknown cause. So the zero of these shifts is unsure by about that much, and those from the blank were mostly more negative than the measured ones. This layer's mean shift is negative from the blank and positive from the stack with no layer, so the calculation doesn't show which way it moves a threshold.", "threshold_shift_of_all_cells_V": {"mean": -0.078, "standard_error": 0.097, "cells": 120, "mean_from_the_stack_with_no_layer": 0.145}, "r2SCAN": {"vacuum_step_hafnia_less_silica_eV": -2.082, "slab_gap_eV": 3.77, "highest_filled_state_shares": {"Si": 0.04, "O": 0.96, "Hf": 0.0, "Be": 0.0, "C": 0.0}, "lowest_empty_state_shares": {"Si": 0.0, "O": 0.45, "Hf": 0.55, "Be": 0.0, "C": 0.0}, "threshold_shift_V": 0.369, "largest_force_left_eV_per_angstrom": 0.072, "dopants": {"Be": {"effective_coordination_number": 2.96, "oxygen_bond_angstrom": 1.547, "share_of_its_oxygens_on_Si": 0.5, "share_of_its_oxygens_on_Hf": 0.67}, "C": {"effective_coordination_number": 1.99, "oxygen_bond_angstrom": 1.158, "share_of_its_oxygens_on_Si": 0.0, "share_of_its_oxygens_on_Hf": 0.5}}, "Si_O_Si_bridges": 42, "oxygens_on_one_Si": 13, "O_O_bonds": 0}, "structure_from_the_learned_potentials": {"cell_angstrom": [10.5, 10.5, 28.0], "elements": "Si O Si O O O O Si Si Si O Si Si O O O O O Si O O O Si Si O O Si O O Si Si O Si O O O O O Si O O Si O O O O O Si Si O O O O Si Si O O O O O O Si Si O O O O Si O Si O O O Hf Hf O Hf Hf O Hf Hf O O O O O O O O O Hf Hf Hf O O O O O O O Hf Hf Hf Hf O O O O Hf O O O Hf O O Hf O O O O O Hf O O O O O Hf O O O O Hf O Hf Hf Hf Hf O O O O O Hf O Be Be O C O O C O O", "tags": "1111100100001101100111010101011000010011100001010010110000011100101110112221112112112111112221111212111212121111121222121121221211121111121112211111111111", "positions_angstrom": [[6.372, 6.95, 9.596], [0.754, 9.424, 11.871], [1.83, 4.535, 10.628], [4.357, 2.162, 12.988], [7.302, 0.513, 9.848], [4.228, 0.771, 6.01], [3.615, 0.023, 8.364], [10.073, 6.253, 10.086], [8.544, 1.323, 6.126], [1.654, 8.799, 6.63], [7.317, 7.693, 6.107], [6.32, 3.353, 6.162], [7.698, 4.705, 10.882], [7.217, 3.382, 10.092], [10.498, 6.438, 8.551], [6.57, 5.856, 10.777], [9.064, 5.022, 10.081], [3.289, 8.769, 6.461], [4.272, 9.977, 6.979], [6.981, 8.31, 10.099], [0.025, 1.426, 11.866], [9.319, 8.662, 14.38], [1.027, 1.058, 5.841], [5.879, 3.084, 9.222], [3.034, 5.487, 8.027], [4.955, 2.238, 10.29], [7.544, 6.204, 6.749], [9.455, 7.466, 11.028], [8.376, 9.32, 7.99], [5.245, 1.58, 11.776], [9.099, 4.746, 13.655], [3.107, 3.1, 7.136], [0.102, 6.146, 6.971], [7.594, 2.522, 5.577], [7.888, 10.376, 5.71], [9.874, 3.399, 13.278], [9.104, 5.886, 6.442], [1.35, 9.315, 8.172], [0.639, 2.603, 12.758], [9.823, 10.425, 9.828], [0.899, 5.853, 10.926], [2.081, 4.222, 7.671], [1.308, 1.248, 7.446], [0.946, 4.78, 6.664], [2.177, 1.953, 5.063], [1.641, 3.516, 11.851], [8.712, 1.345, 7.77], [7.005, 0.113, 11.415], [7.343, 9.203, 6.71], [6.665, 4.953, 6.169], [6.867, 1.593, 12.188], [1.139, 9.95, 5.583], [5.342, 10.425, 11.567], [4.059, 5.579, 9.252], [8.544, 0.18, 8.894], [5.803, 9.532, 7.102], [6.145, 2.661, 7.64], [0.892, 7.412, 6.321], [7.179, 6.339, 8.328], [8.015, 4.79, 12.448], [1.488, 3.843, 9.176], [0.459, 0.195, 10.944], [2.012, 0.276, 8.558], [4.918, 3.121, 5.325], [3.322, 5.151, 10.633], [10.025, 1.533, 5.481], [1.764, 0.666, 10.087], [9.52, 8.468, 15.946], [5.158, 4.478, 8.939], [3.613, 2.255, 5.836], [4.772, 7.025, 9.296], [8.07, 9.562, 11.988], [2.069, 9.598, 21.088], [9.075, 7.926, 22.219], [0.336, 5.49, 20.61], [1.821, 1.864, 17.896], [9.07, 2.549, 19.964], [10.473, 7.962, 12.936], [9.084, 4.5, 21.116], [3.805, 4.723, 17.079], [7.038, 0.076, 17.907], [7.326, 6.681, 22.346], [3.723, 1.084, 19.74], [7.557, 0.935, 19.749], [5.573, 1.534, 21.793], [0.3, 8.913, 18.826], [8.403, 7.326, 16.561], [0.344, 7.6, 16.456], [3.031, 4.594, 15.035], [4.274, 8.717, 14.207], [3.816, 0.199, 21.626], [7.317, 0.198, 21.637], [5.572, 7.935, 22.212], [1.591, 7.764, 14.097], [5.648, 5.203, 16.697], [6.297, 7.636, 13.911], [2.5, 9.55, 17.647], [3.828, 9.121, 22.929], [8.904, 4.363, 17.691], [9.076, 1.53, 21.809], [0.472, 0.201, 17.814], [2.354, 9.146, 15.598], [3.91, 0.855, 17.532], [3.836, 5.493, 20.609], [1.735, 5.116, 17.316], [2.074, 1.534, 21.791], [7.283, 6.321, 18.727], [2.064, 7.028, 20.412], [1.418, 5.882, 15.271], [3.84, 3.632, 19.323], [7.273, 8.8, 18.919], [3.971, 2.745, 16.576], [2.086, 2.536, 19.993], [5.586, 4.507, 21.106], [3.36, 0.496, 15.508], [0.315, 0.196, 21.636], [5.566, 7.027, 20.406], [3.825, 6.679, 22.349], [2.825, 7.2, 16.339], [0.321, 9.116, 22.937], [5.325, 9.905, 17.333], [3.306, 2.437, 14.632], [7.315, 9.119, 22.937], [3.647, 6.167, 18.678], [2.085, 4.504, 21.107], [0.326, 6.676, 22.355], [7.314, 3.514, 19.668], [7.34, 5.491, 20.608], [10.205, 5.997, 13.664], [0.153, 6.327, 18.767], [9.579, 1.796, 17.814], [5.574, 9.599, 21.077], [7.594, 5.441, 16.705], [0.38, 1.07, 19.853], [0.147, 3.583, 17.316], [9.135, 7.817, 18.561], [5.555, 2.616, 19.999], [2.072, 7.93, 22.217], [5.746, 1.71, 18.176], [0.655, 10.119, 15.865], [0.363, 3.612, 19.485], [9.078, 7.023, 20.411], [9.069, 9.594, 21.091], [1.886, 7.298, 18.239], [8.148, 4.801, 14.951], [8.166, 8.395, 11.002], [6.396, 7.554, 19.173], [7.196, 0.987, 15.77], [8.087, 1.026, 15.01], [8.979, 1.053, 14.296], [0.251, 4.273, 15.52], [5.289, 8.17, 14.052], [1.519, 2.077, 14.005], [8.983, 9.624, 17.075]]}, "structure_after_r2SCAN": {"cell_angstrom": [10.5, 10.5, 28.0], "elements": "Si O Si O O O O Si Si Si O Si Si O O O O O Si O O O Si Si O O Si O O Si Si O Si O O O O O Si O O Si O O O O O Si Si O O O O Si Si O O O O O O Si Si O O O O Si O Si O O O Hf Hf O Hf Hf O Hf Hf O O O O O O O O O Hf Hf Hf O O O O O O O Hf Hf Hf Hf O O O O Hf O O O Hf O O Hf O O O O O Hf O O O O O Hf O O O O Hf O Hf Hf Hf Hf O O O O O Hf O Be Be O C O O C O O", "tags": "1111100100001101100111010101011000010011100001010010110000011100101110112221112112112111112221111212111212121111121222121121221211121111121112211111111111", "positions_angstrom": [[6.364, 6.943, 9.596], [0.766, 9.271, 11.815], [1.783, 4.504, 10.632], [4.267, 2.035, 12.908], [7.316, 0.508, 9.857], [4.228, 0.771, 6.01], [3.615, 0.023, 8.364], [10.029, 6.216, 10.058], [8.544, 1.323, 6.126], [1.654, 8.799, 6.63], [7.317, 7.693, 6.107], [6.32, 3.353, 6.162], [7.692, 4.674, 10.838], [7.185, 3.346, 10.087], [10.498, 6.438, 8.551], [6.58, 5.839, 10.765], [9.05, 4.963, 10.011], [3.289, 8.769, 6.461], [4.272, 9.977, 6.979], [6.97, 8.301, 10.101], [0.011, 1.271, 11.855], [9.433, 8.346, 14.321], [1.027, 1.058, 5.841], [5.852, 3.063, 9.212], [3.034, 5.487, 8.027], [4.919, 2.2, 10.25], [7.544, 6.204, 6.749], [9.394, 7.395, 11.016], [8.376, 9.32, 7.99], [5.201, 1.505, 11.714], [9.117, 4.593, 13.587], [3.107, 3.1, 7.136], [0.102, 6.146, 6.971], [7.594, 2.522, 5.577], [7.888, 10.376, 5.71], [9.779, 3.189, 13.23], [9.104, 5.886, 6.442], [1.35, 9.315, 8.172], [0.594, 2.472, 12.718], [9.815, 10.342, 9.814], [0.848, 5.834, 10.938], [2.081, 4.222, 7.671], [1.308, 1.248, 7.446], [0.946, 4.78, 6.664], [2.177, 1.953, 5.063], [1.543, 3.467, 11.833], [8.712, 1.345, 7.77], [6.979, 0.071, 11.405], [7.343, 9.203, 6.71], [6.665, 4.953, 6.169], [6.804, 1.547, 12.179], [1.139, 9.95, 5.583], [5.317, 10.365, 11.486], [4.037, 5.566, 9.272], [8.544, 0.18, 8.894], [5.803, 9.532, 7.102], [6.145, 2.661, 7.64], [0.892, 7.412, 6.321], [7.179, 6.339, 8.328], [8.054, 4.764, 12.389], [1.468, 3.839, 9.168], [0.464, 0.066, 10.918], [2.012, 0.276, 8.558], [4.918, 3.121, 5.325], [3.273, 5.131, 10.645], [10.025, 1.533, 5.481], [1.761, 0.615, 10.097], [9.814, 8.37, 15.89], [5.132, 4.464, 8.963], [3.613, 2.255, 5.836], [4.758, 7.006, 9.33], [8.015, 9.526, 12.026], [2.08, 9.267, 21.005], [9.086, 7.595, 22.136], [0.346, 5.159, 20.527], [1.857, 1.57, 17.836], [9.074, 2.219, 19.865], [10.574, 7.734, 12.844], [9.095, 4.169, 21.033], [3.877, 4.524, 16.912], [7.016, -0.237, 17.799], [7.336, 6.35, 22.263], [3.735, 0.746, 19.661], [7.566, 0.613, 19.66], [5.584, 1.203, 21.71], [0.344, 8.598, 18.745], [8.67, 7.08, 16.551], [0.595, 7.315, 16.344], [3.076, 4.352, 14.936], [4.374, 8.503, 14.176], [3.827, -0.132, 21.542], [7.328, -0.133, 21.554], [5.583, 7.604, 22.129], [1.71, 7.521, 13.987], [5.717, 5.012, 16.577], [6.349, 7.302, 13.982], [2.497, 9.326, 17.554], [3.838, 8.79, 22.846], [8.894, 4.082, 17.584], [9.086, 1.199, 21.726], [0.506, -0.081, 17.793], [2.434, 8.782, 15.541], [3.906, 0.595, 17.426], [3.846, 5.162, 20.526], [1.785, 4.888, 17.216], [2.085, 1.203, 21.708], [7.303, 6.03, 18.652], [2.075, 6.696, 20.329], [1.456, 5.62, 15.162], [3.853, 3.291, 19.308], [7.218, 8.502, 18.83], [3.987, 2.512, 16.506], [2.115, 2.224, 19.922], [5.596, 4.176, 21.022], [3.282, 0.241, 15.422], [0.325, -0.135, 21.553], [5.576, 6.695, 20.323], [3.836, 6.348, 22.266], [3.011, 6.9, 16.261], [0.332, 8.785, 22.854], [5.316, 9.629, 17.15], [3.278, 2.199, 14.576], [7.325, 8.788, 22.854], [3.695, 5.841, 18.603], [2.095, 4.173, 21.024], [0.336, 6.344, 22.272], [7.326, 3.193, 19.589], [7.351, 5.16, 20.525], [10.301, 5.761, 13.609], [0.15, 6.003, 18.674], [9.63, 1.546, 17.745], [5.585, 9.268, 20.994], [7.671, 5.275, 16.626], [0.382, 0.724, 19.769], [0.156, 3.364, 17.257], [9.125, 7.586, 18.524], [5.571, 2.286, 19.931], [2.082, 7.599, 22.134], [5.746, 1.394, 18.1], [0.566, 9.651, 15.807], [0.381, 3.292, 19.42], [9.089, 6.692, 20.328], [9.08, 9.263, 21.008], [1.906, 6.935, 18.144], [8.179, 4.643, 14.88], [8.139, 8.371, 11.028], [6.384, 7.23, 19.084], [7.224, 0.674, 15.66], [8.194, 0.762, 14.991], [9.138, 0.835, 14.36], [0.285, 4.03, 15.452], [5.365, 7.891, 14.079], [1.478, 1.942, 13.959], [9.027, 9.401, 17.076]]}, "run_times": ["melt and quench of 2 cells with the learned potential PET-MAD, 64 runs (154 atoms): 2,190 to 4,213 s each on 4 vCPUs (AMD EPYC, Intel Xeon).", "r²SCAN relaxation, 121 runs (154 atoms): 111 to 4,008 s each on 16 vCPUs (AMD EPYC, Intel Xeon).", "HSE06 single point, 4 runs (154 atoms): 328 to 388 s each on 16 vCPUs (AMD EPYC)."]}